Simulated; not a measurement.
{"formula": "MoCr3B4", "space_group": "Imm2", "property": "orbital make-up of the electronic states", "method": {"name": "r²SCAN, with Löwdin's projections of the states", "program": "our DFT code", "known_error": "In our tests on 61 crystals, our DFT code and VASP agreed within 0.05 eV on a centre and 1 point on a share nine times in ten, but another choice of orbitals often changes a share by 10 to 60% of itself, and typically moves a centre by 0.1 eV, or by 0.3 for an early metal's d and 0.7 for a metal's p."}, "notes": ["Our DFT code projects the states on free atoms' orbitals, made orthogonal by Löwdin's method, and our own script averages over energy, so counts and shares are approximate.", "A shell's centre is the mean energy of the middle 80% of its filled states, over all its element's atoms, and its marks are the means around their 10% and 90% points. Its count includes its share of the bonds, so a formally empty shell has one too.", "Energies are from the Fermi level, and states are counted down to −17 eV. A shell may have gaps between its marks, so its centre is a mean and needn't be a level. Weight in a distant band can pull a mark far out, and the centre too.", "Densities of states are of both spins, and are converged to about 5%, except beside narrow peaks and in dips. Those at the Fermi level are averaged over about 0.1 eV, so beside a steep edge they take in its tail.", "The rest of the states lies in shells that aren't named, such as most elements' outer s, or in no orbital, as between the atoms. Most metals' empty p shells aren't projected on, so their neighbours' counts and shares take in part of that weight.", "The remaining notes are on the crystal's structure and ground state.", "r²SCAN puts the magnetic metals Cr, Fe and Co too low in energy beside many of their compounds, so one that has been made can seem unstable, most of all where that element is among its competing phases.", "r²SCAN can give a metal moments that are too large, or that the real one lacks, and can choose the wrong order."], "values": {"filled_shells": {"Mo 4d": {"electrons_per_atom": 5.1, "centre_eV": -3.94, "lower_mark_eV": -8.0, "upper_mark_eV": -1.0}, "Cr 3d": {"electrons_per_atom": 5.1, "centre_eV": -2.77, "lower_mark_eV": -6.3, "upper_mark_eV": -0.5}, "B 2p": {"electrons_per_atom": 2.5, "centre_eV": -5.29, "lower_mark_eV": -9.7, "upper_mark_eV": -2.7}}, "states_at_the_fermi_level_per_eV_per_atom": 0.36, "mean_states_per_eV_per_atom_in_ranges_from_the_fermi_level": {"−1.5 to 0 eV": 0.43, "−0.3 to 0 eV": 0.39, "0 to 0.3 eV": 0.44, "0 to 1.5 eV": 0.75}, "shares_at_the_fermi_level_percent": {"Cr 3d": 77, "Mo 4d": 13, "B 2p": 8, "the rest": 2}, "states_at_the_fermi_level_per_eV_per_atom_of_its_element": {"Mo 4d": 0.37, "Cr 3d": 0.74, "B 2p": 0.059}}, "structure": {"cell": {"a": 2.973, "b": 2.986, "c": 16.004}, "sites": [["Mo", "2a", 0, 0, 0], ["Cr", "2a", 0, 0, 0.3934], ["Cr", "2b", 0, 0.5, 0.2533], ["Cr", "2b", 0, 0.5, 0.6485], ["B", "2a", 0, 0, 0.5488], ["B", "2a", 0, 0, 0.8529], ["B", "2b", 0, 0.5, 0.1126], ["B", "2b", 0, 0.5, 0.7903]], "relaxed_in": "r²SCAN", "starting_structure": "a calculated one from the Open Quantum Materials Database"}, "ground_state": {"method": "r²SCAN", "program": "our DFT code", "energy_above_hull_meV_per_atom": 22, "magnetic_order": "antiferromagnetic"}, "notes_on_the_results": {"notes": ["Within 1.5 eV of the Fermi level the density of states, per eV and atom and averaged over about 0.1 eV, is highest (1.08) at +1.05 eV. Within 1.5 eV of the Fermi level it is lowest (0.26) at −1.25 eV."]}, "run_times": {"this_property": ["Our DFT code, r²SCAN single point with density of states (16 atoms, 9×9×9 k-mesh, 16×16×16 k-mesh for the density of states, spin-polarised): 3.8 min on 16 vCPUs (AMD EPYC)."]}}